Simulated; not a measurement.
{"property": "core-level binding energies and their shifts (XPS)", "surface": "Si(100)-(2×1), with one H on each dimer atom", "species": "What this step leaves on the surface.", "step": "Ligand exchange on a hydrogen-ended face, on Si(100)-(2×1), with one H on each dimer atom: Sb(OEt)₃ binds at Si–H and loses OEt as EtOH", "equation": "Si–H* + Sb(OEt)₃ → Si–Sb(OEt)₂* + EtOH", "notation": "A star marks what is bound to the surface. OEt is ethoxo.", "molecules": ["Sb(OEt)₃, triethoxoantimony", "EtOH, ethanol"], "structure_from": "r²SCAN+rVV10 in our DFT code relaxed it, after a search with a learned potential. In that functional the step's energy is -0.28 eV, where a negative one is downhill. That doesn't show that the step occurs, and the product may have lower forms.", "series": ["Core levels after a step on several surfaces: Sb(OEt)₃ binds at X–H and loses OEt as EtOH, changing the surface", "Core levels after a step on Si(100)-(2×1), with one H on each dimer atom: M(OEt)₃ binds at Si–H and loses OEt as EtOH, changing the central atom M", "Core levels after a step on Si(100)-(2×1), with one H on each dimer atom: SbL₃ binds at Si–H and loses L as HL, changing the ligand L"], "slab": "The slab was cut from the bulk crystal, with 7 atomic layers and an H-capped back. The lowest 2 layers and their H are held. Here its cell has 56 Si, 33 H, Sb, 4 C and 2 O in all, on 1.18 nm², which makes 0.85 of the added species per nm². This is the flat monohydride, whereas a wafer that was last cleaned in HF is rougher and richer in H.", "definition": "A binding energy is the energy that takes one electron out of that atom's core shell, with the other electrons relaxed and the nuclei held, as in the main line of an X-ray photoelectron spectrum (XPS). It counts from the clean face's vacuum level, with the substrate's own lines held where they are on the clean face, as spectra are aligned in practice. A measured spectrum counts from the sample's Fermi level, and so lies several eV lower, so it's the distances between the lines here, the substrate's included, that compare with one. A shift is this line less the other, so that a positive one is a higher binding energy. Its initial-state part is the change in the depth of the shell's Kohn–Sham level without a hole, and its final-state part is the rest, which is negative where the hole is better screened. Satellites, multiplets and vibrations are left out.", "method": "Plane-wave PAW DFT in VASP 6.6.1, in r²SCAN, HSE06 and PBEsol, all on that one structure, with a cutoff of 450 eV, real-space projectors, Gaussian smearing of 0.05 eV, a shifted 2×2 mesh, and the Coulomb kernel cut off across the vacuum. The PAW files are Si_GW, H, Sb_d_GW, C and O. Each energy is the difference of two self-consistent total energies, with and without the hole (ΔSCF). The hole is spherical and has no spin, and the rest of the core is frozen. The runs have no spin. The electron leaves the slab. Our own classical correction turns the thin slab, with a hole in every cell, into a thick solid with one hole. It treats the hole as a charge in a layered dielectric (after Komsa and Pasquarello, Phys. Rev. Lett. 110, 095505, 2013), whose permittivity is the slab's own answer to a field in r²SCAN. With a hole the bands' fillings are held, with few or no empty bands, so VASP's warnings of too few bands and of their order are expected. The energy is minimised until a step gains under 3 meV, or for at most 16 steps (twice, if those still gain over 30), in PBEsol from the ground state's orbitals, and then in each other functional from the last one's. That aims at the state which grows out of the ground state, though where the hole pulls an empty level down, electrons can drift into it. HSE06 took one point of that mesh, plus r²SCAN's change from there to the whole mesh. Charges are Bader's, from critic2, and count the hole's own. They're only a rough guide to a shift, since a hole makes its atom's basin swell, and the border between two atoms of one element moves easily. So a species' gain of Bader electrons overstates what the hole draws from the slab, most of all where its atom is bonded to the surface. A bond here is a distance within about 0.4 Å of the sum of two covalent radii.", "scale": "The calculation gives only differences, so each functional is made to match one measured line of each element, which no shift depends on: Sb 3d5/2 at 528.2 eV from the Fermi level in antimony (as given by the X-Ray Data Booklet), with HSE06 made to match r²SCAN on SbH3 gas instead; O 1s at 539.9 eV in H2O gas (as given by Ozaki et al., 2016); C 1s at 290.84 eV in CH4 gas (as given by Wang and Chong, 2025); Si 2p3/2 at 107.1 eV in SiH4 gas (our estimate from the 107.3 eV that Ozaki et al., 2016 give for Si 2p, which we take for the doublet's centre). ", "known_errors": "Our lab check was on bare and ended faces of Si, Ge, diamond and SiC, small organic molecules on Si and Ge, and bare III–V faces. r²SCAN missed 31 measured shifts between two lines of one element in one sample by 0.12 eV on average, or 25% of their mean size (HSE06 by 0.12 eV and PBEsol by 0.14 eV), and by 0.6 at most, and had the right sign in 24 of the 25 of 0.2 eV or more. It missed 6 distances between lines of unlike elements by 0.17 eV on average, or 0.06% (HSE06 by 0.16 eV and PBEsol by 0.24 eV), and by 0.3 at most. In a change of those from one species or surface to another it missed by 0.23 eV, or 25% of the changes' mean size. That met our own marks. It had no case like this one, with such a species on this sort of substrate, so these values' errors may be larger. The scale of Sb is set in a metallic crystal, and carries over to other materials less well. On such scales r²SCAN's binding energies of gases were off from measurements by -0.1 to +0.1 eV for Sn, -1.2 to -0.3 eV for Ti, -1.1 to -0.3 eV for Cr, +0.3 to +0.4 eV for Fe and +0.2 to +0.9 eV for Co (at most 0.3%), and no other element was tested. A distance between such a line and another element's has that error too, and shifts between like compounds should be surer. On the molecules by which we chose the PAW files, r²SCAN's shifts differed on average from those of all-electron PySCF, whose whole core relaxes, by 0.01 eV for Sb (0%; 3 molecules; 0.03 eV in the final-state part alone), 0.03 eV for O (2%; 8 molecules; 0.05 eV in the final-state part alone), 0.05 eV for C (1%; 10 molecules; 0.03 eV in the final-state part alone) and 0.18 eV for Si (7%; 6 molecules; 0.11 eV in the final-state part alone). In tests on a few insulators and semiconductors, a line moved by 0.03 eV on average and 0.16 at most with the holes twice as far apart, at the same coverage (21 holes, in PBEsol); by 0.03 eV on average and 0.10 at most with a thicker slab (9 holes, in PBEsol); by 0.01 eV on average and 0.08 at most with a finer k-mesh (15 holes, in PBEsol); by 0.03 eV on average and 0.13 at most with a cutoff of 600 eV and exact projectors (9 holes, in r²SCAN). No shift of a surface species from a free molecule was checked against measurements, and such a one also has the error of the face's vacuum level. The lines are for this coverage, and include the field of the species in the other cells. In three PBEsol tests outside metals, a quarter of the coverage moved a line by 0.14 to 0.37 eV, or 14 to 27% of the species' change to the vacuum level. A line also depends on its structure: bonds 0.02 Å shorter moved one molecule's Hf 4f by 0.22 eV.", "substrate": {"about": "Its own lines are of a hole on one atom near the clean slab's middle, which is only 4 Å under its outermost atoms, moved by their initial-state shifts to the mean of that element's atoms there.", "binding_energy_eV": {"Si 2p3/2": {"r²SCAN": 103.85, "HSE06": 103.91, "PBEsol": 103.99}}, "standard_deviation_of_those_atoms'_levels_in_r²SCAN_eV": {"Si": 0.17}, "electronic_permittivity_in_the_slab's_middle_in_r²SCAN": 11.6, "change_of_the_vacuum_level_from_the_clean_face's_in_r²SCAN_eV": -0.19}, "lines": [{"line": "Sb 3d5/2", "atom": "Sb1", "which_is": "Sb in C4H10O2Sb, bonded to 2 O, and to Si of the surface", "atoms_like_it_with_itself": 1, "bond_lengths_ang": {"O": [1.97, 1.98], "surface Si": [2.62]}, "height_over_the_clean_face's_outermost_heavy_atom_ang": 2.3, "doubt": "Its energy was slow to settle, probably as electrons drifted into a level that the hole pulls down. So every functional's value may include some or all of that transfer, and a measured line may be split, or lie higher. ", "binding_energy_eV": {"r²SCAN": 533.89, "HSE06": 533.95, "PBEsol": 533.87}, "shifts": [{"from": "free Sb(OEt)3's Sb bonded to 3 O", "eV": {"r²SCAN": -2.0, "HSE06": -2.08, "PBEsol": -1.96}, "initial-state_part_in_r²SCAN_eV": 0.0, "final-state_part_in_r²SCAN_eV": -2.0}], "in_r²SCAN": {"bader_charge_without_and_with_the_hole_e": [1.25, 1.27], "species'_gain_of_bader_electrons_with_the_hole": 0.65, "correction_for_the_hole's_images_already_included_eV": 2.86}}, {"line": "O 1s", "atom": "O2", "which_is": "O in C4H10O2Sb, bonded to C and Sb", "atoms_like_it_with_itself": 2, "bond_lengths_ang": {"C": [1.43], "Sb": [1.98]}, "height_over_the_clean_face's_outermost_heavy_atom_ang": 2.8, "doubt": "Its energy was slow to settle, probably as electrons drifted into a level that the hole pulls down. So every functional's value may include some or all of that transfer, and a measured line may be split, or lie higher. ", "binding_energy_eV": {"r²SCAN": 535.67, "HSE06": 535.62, "PBEsol": 535.79}, "shifts": [{"from": "free Sb(OEt)3's O bonded to C and Sb", "eV": {"r²SCAN": -1.28, "HSE06": -1.32, "PBEsol": -1.31}, "initial-state_part_in_r²SCAN_eV": 0.28, "final-state_part_in_r²SCAN_eV": -1.56}], "in_r²SCAN": {"bader_charge_without_and_with_the_hole_e": [-1.18, -0.72], "species'_gain_of_bader_electrons_with_the_hole": 0.31, "correction_for_the_hole's_images_already_included_eV": 3.03}}, {"line": "C 1s", "atom": "C3", "which_is": "C in C4H10O2Sb, bonded to 2 H, O and C", "atoms_like_it_with_itself": 2, "bond_lengths_ang": {"H": [1.1, 1.1], "O": [1.42], "C": [1.51]}, "height_over_the_clean_face's_outermost_heavy_atom_ang": 3.2, "doubt": "Its energy was slow to settle, probably as electrons drifted into a level that the hole pulls down. So every functional's value may include some or all of that transfer, and a measured line may be split, or lie higher. ", "binding_energy_eV": {"r²SCAN": 290.53, "HSE06": 290.53, "PBEsol": 290.6}, "shifts": [{"from": "free Sb(OEt)3's C bonded to 2 H, O and C", "eV": {"r²SCAN": -1.26, "HSE06": -1.28, "PBEsol": -1.2}, "initial-state_part_in_r²SCAN_eV": 0.19, "final-state_part_in_r²SCAN_eV": -1.45}], "in_r²SCAN": {"bader_charge_without_and_with_the_hole_e": [0.48, -0.58], "species'_gain_of_bader_electrons_with_the_hole": 0.21, "range_of_the_like_atoms'_initial-state_shifts_from_this_one_eV": [0.0, 0.08], "correction_for_the_hole's_images_already_included_eV": 3.07}}, {"line": "C 1s", "atom": "C4", "which_is": "C in C4H10O2Sb, bonded to 3 H and C", "atoms_like_it_with_itself": 2, "bond_lengths_ang": {"H": [1.09, 1.09, 1.09], "C": [1.51]}, "height_over_the_clean_face's_outermost_heavy_atom_ang": 4.0, "doubt": "Its energy was slow to settle, probably as electrons drifted into a level that the hole pulls down. So every functional's value may include some or all of that transfer, and a measured line may be split, or lie higher. ", "binding_energy_eV": {"r²SCAN": 289.42, "HSE06": 289.39, "PBEsol": 289.46}, "shifts": [{"from": "free Sb(OEt)3's C bonded to 3 H and C", "eV": {"r²SCAN": -1.01, "HSE06": -1.04, "PBEsol": -1.0}, "initial-state_part_in_r²SCAN_eV": 0.19, "final-state_part_in_r²SCAN_eV": -1.2}], "in_r²SCAN": {"bader_charge_without_and_with_the_hole_e": [0.05, -1.12], "species'_gain_of_bader_electrons_with_the_hole": 0.17, "correction_for_the_hole's_images_already_included_eV": 3.27}}, {"line": "Si 2p3/2", "atom": "Si5", "which_is": "surface Si bonded to 3 Si, and to Sb of the species", "atoms_like_it_with_itself": 1, "bond_lengths_ang": {"Si": [2.35, 2.36, 2.41], "species Sb": [2.62]}, "height_over_the_clean_face's_outermost_heavy_atom_ang": 0.0, "doubt": "Its energy was slow to settle, probably as electrons drifted into a level that the hole pulls down. So every functional's value may include some or all of that transfer, and a measured line may be split, or lie higher. ", "binding_energy_eV": {"r²SCAN": 103.88, "HSE06": 103.97, "PBEsol": 104.08}, "shifts": [{"from": "the substrate's own line", "eV": {"r²SCAN": 0.03, "HSE06": 0.06, "PBEsol": 0.09}, "initial-state_part_in_r²SCAN_eV": 0.0, "final-state_part_in_r²SCAN_eV": 0.03}], "in_r²SCAN": {"bader_charge_without_and_with_the_hole_e": [-0.03, -1.27], "correction_for_the_hole's_images_already_included_eV": 2.61}}], "agreement_of_the_functionals": {"shifts_whose_sign_they_agree_on": 4, "shifts_whose_sign_they_disagree_on": 0, "other_shifts_within_0.1_eV_of_zero_in_one_or_more": 1, "their_mean_span": "0.07 eV, or 6% of the shifts' mean size"}, "clean_face's_top_atoms'_binding_energies_in_r²SCAN_eV": ["Si bonded to H and 3 Si, 0.0 Å deep: 104.12", "Si bonded to 4 Si, 1.2 Å deep: 103.87"], "structure": {"about": "In Å, with z along the outward normal. The atoms with lines are numbered, and the rest of the species and the slab's nearest atoms follow.", "cell_ang": [[10.872, 0.0, 0.0], [0.0, 10.872, 0.0], [0.0, 0.0, 25.0]], "atoms": ["Sb1 0.00 0.00 0.00", "O2 1.91 -0.28 0.45", "C3 -0.07 -2.84 0.82", "C4 -0.77 -3.84 1.71", "Si5 0.56 -1.01 -2.35", "O -0.71 -1.58 0.94", "H -0.74 -3.52 2.75", "H -1.82 -3.93 1.41", "H -0.30 -4.82 1.63", "H 0.99 -2.75 1.09", "H -0.09 -3.17 -0.23", "C 3.84 0.03 1.83", "C 2.33 0.01 1.78", "H 4.22 0.81 1.17", "H 4.24 -0.92 1.49", "H 4.18 0.22 2.84", "H 1.93 -0.76 2.46", "H 1.92 0.97 2.11", "Si -1.24 -1.94 -3.56", "Si 1.49 0.78 -3.57", "Si 2.27 -2.70 -2.33", "H -2.56 -3.34 -0.95", "H 2.66 -3.09 -0.94", "H 5.38 -0.37 -0.94", "H -0.09 -5.81 -0.94", "H 2.90 2.13 -0.95", "Si -2.17 -3.72 -2.34", "Si -0.46 -5.43 -2.33", "Si 0.05 -3.22 -5.04", "Si 2.78 -0.50 -5.05"]}, "run_times": ["the ground state of a slab in VASP, in PBEsol and then r²SCAN, with its answer to a field (96 atoms): 1,445 s on 16 vCPUs (Intel Xeon).", "the ground state of a slab in VASP, in PBEsol and then r²SCAN and then HSE06 (96 atoms): 1,438 s on 16 vCPUs (Intel Xeon).", "a core hole of a slab in VASP, in PBEsol and then r²SCAN, 5 runs (96 atoms): 389 to 683 s each on 16 vCPUs (AMD EPYC, Intel Xeon).", "a core hole of a slab in VASP, in PBEsol and then r²SCAN and then HSE06, 5 runs (96 atoms): 720 to 1,373 s each on 16 vCPUs (AMD EPYC, Intel Xeon)."]}